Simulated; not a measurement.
{"formula": "Ca2TaMoO6", "space_group": "P2_1/c", "property": "effective masses", "method": {"name": "r²SCAN+U without spin–orbit coupling or phonons, as the bare bands' conductivity masses, averaged over each edge's carriers at 300 K", "program": "The DFT code and BoltzTraP2 26.3.1"}, "notes": ["A carrier's mass is the harmonic mean over directions.", "The distance to the next band is the least at one k-point, among the states within 0.1 eV of the edge.", "Spin–orbit coupling on its heavy atoms can change the masses markedly.", "The moments are held in their order, which a real crystal may have lost at 300 K. Another order, even of nearly the same energy, can halve or double a heavy mass.", "These masses can depend strongly on the U, and with the same U two codes differed by a quarter in one of our tests. Real carriers in such a crystal may hop as small polarons, which are left out.", "Coordinates of k are in the reciprocal axes of the conventional cell.", "The remaining notes are on the crystal's structure and ground state.", "The gap in r²SCAN+U may be too narrow, but a U on Mo or W can also open a gap in a crystal that is really a metal.", "r²SCAN+U can choose the wrong magnetic order, or give one to a crystal that really has none."], "caution": "Some of these results are doubtful; see the notes after them.", "structure": {"cell": {"a": 5.488, "b": 5.68, "c": 9.567, "beta": 124.73}, "sites": [["Ca", "4e", 0.2342, 0.0529, 0.7476], ["Mo", "2a", 0, 0, 0], ["Ta", "2d", 0.5, 0, 0.5], ["O", "4e", 0.1592, 0.1931, 0.4517], ["O", "4e", 0.2532, 0.7122, 0.4434], ["O", "4e", 0.3595, 0.0376, 0.2585]], "relaxed_in": "r²SCAN+U (U = 2.7 eV on Mo)", "starting_structure": "a guess, made by putting other elements into a known structure and scaling its cell"}, "values": {"electron_mass_mₑ": 0.97, "electron_masses_by_direction_mₑ": {"along b": 0.54, "along a": 0.86, "normal to the ab plane": 10}, "electron_density_of_states_mass_mₑ": 1.4, "effective_density_of_conduction_states_at_300_K_per_cm3": 4.3e+19, "conduction_bottom_at": "Γ", "distance_to_the_next_conduction_band_of_its_spin_eV": 0.15, "hole_mass_mₑ": 3.8, "hole_masses_by_direction_mₑ": {"along b": 2.2, "at 2° from a": 3.4, "at 2° from the normal to the ab plane": 32}, "hole_density_of_states_mass_mₑ": 4.6, "effective_density_of_valence_states_at_300_K_per_cm3": 2.5e+20, "valence_top_at": "zone-boundary point k = (0.5, 0.5, 0)", "distance_to_the_next_valence_band_of_its_spin_eV": 0.16}, "ground_state": {"method": "r²SCAN+U", "program": "dft", "energy_above_hull_meV_per_atom": 0, "magnetic_order": "antiferromagnetic"}, "notes_on_the_results": {"notes": ["The remaining notes are on the crystal's structure and ground state.", "In rougher runs, whose k-points may differ, another magnetic order lies only 0.2 meV per Mo below the one that is given, and has a gap in r²SCAN+U that is about 0.3 eV wider."], "on_the_method": {"known_error": "We have no test on magnets or on bands as narrow as its holes', whose masses depend strongly on the functional and the U, and whose real carriers often hop as small polarons."}}, "run_times": {"this_property": ["r²SCAN+U single point with band energies, 5 runs (20 atoms, 150 k-points, spin-polarised): from 33 s (bands at 110 k-points) to 58 s (bands at 307 k-points) on 16 vCPUs (AMD EPYC), summing to 4.1 min.", "BoltzTraP2, band interpolation and Boltzmann transport (20 atoms, 12 bands, 641 irreducible k-points): 16 s on 4 vCPUs (Intel Xeon).", "Together these used 66 vCPU-minutes."]}}